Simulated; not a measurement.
{"material": "amorphous SiO₂/largely crystalline HfO₂ with an oxide layer of 75% La and 25% Rb", "family": "dipole layers between amorphous silica and largely crystalline hafnia", "design": {"dopant": "Rb", "codopant": "La", "share": 75}, "added_cations_1e14_per_cm2": {"La": 5.44, "Rb": 1.81}, "method": "Learned potentials made this structure. NEP89 quenched the two films, and PET-MAD relaxed them, and then, with every mass set to 25 u, melted the middle of the stack at 5000 K, held it at 3200 K for 4.5 ps, cooled it to 1400 K in 9 ps and then to 100 K, and relaxed it. r²SCAN at 500 eV (PAW, Γ point, dipole correction) then relaxed it for up to 12 steps, towards 0.12 eV/Å. Atoms tagged 0 stayed where the potentials put them, and those tagged 2 moved as one body. The undoped stacks' and crystalline oxides' values were calculated beforehand in the DFT code, with the same PAW files. A threshold shift is the vacuum step of a blank, which is the same stack with a layer of HfO₂, less this stack's.", "check_against_measurements": "This method missed its check: for six elements, differences between mean shifts were 0.32 V off, where 0.25 was allowed and predicting no change gives 0.44. That supports a large change's direction, and not its size. The other quantities are unchecked. No measured shift was compared for Rb.", "limits": "There is no silicon channel, gate metal or fixed charge, and the layer was put at the interface by hand. The potentials have no explicit long-range electrostatics. PET-MAD's energies favour large dipoles more than r²SCAN's do, so it probably exaggerates differences between layers. The slab's free faces can set its gap. The melt's height is fixed by an assumed volume for each oxide, which the added thickness mostly repeats.", "note": "This is one small glass. Its step scatters from glass to glass by 0.6 to 1.2 V, depending on the layer, so only the mean of many is a prediction. A state's shares are as the DFT code divides it among the atoms, and another division would give other shares.", "zero_of_the_shifts": "The blank only adds HfO₂ to HfO₂, which should shift nothing, yet its vacuum step lies 0.26 ± 0.05 V from that of the stack with no layer, for an unknown cause. So the zero of these shifts is unsure by about that much, and those from the blank were mostly more negative than the measured ones.", "threshold_shift_of_all_cells_V": {"mean": -1.153, "standard_error": 0.085, "cells": 126, "mean_from_the_stack_with_no_layer": -0.885}, "r2SCAN": {"vacuum_step_hafnia_less_silica_eV": 0.767, "slab_gap_eV": 3.216, "highest_filled_state_shares": {"O": 0.92, "Si": 0.02, "Hf": 0.01, "La": 0.05, "Rb": 0.0}, "lowest_empty_state_shares": {"O": 0.66, "Si": 0.3, "Hf": 0.0, "La": 0.0, "Rb": 0.04}, "threshold_shift_V": -2.352, "largest_force_left_eV_per_angstrom": 0.368, "dopants": {"La": {"effective_coordination_number": 5.28, "oxygen_bond_angstrom": 2.394, "share_of_its_oxygens_on_Si": 0.32, "share_of_its_oxygens_on_Hf": 0.64}, "Rb": {"effective_coordination_number": 7.09, "oxygen_bond_angstrom": 2.997, "share_of_its_oxygens_on_Si": 0.81, "share_of_its_oxygens_on_Hf": 0.19}}, "Si_O_Si_bridges": 44, "oxygens_on_one_Si": 8, "O_O_bonds": 0}, "structure_from_the_learned_potentials": {"cell_angstrom": [10.5, 10.5, 29.0], "elements": "O O Si O O O O Si O O O Si O O O Si O Si Si O O O O O O O Si O Si Si O O O Si O O Si O Si O Si O O O O Si O O Si O Si O O O O Si O O Si O O Si Si O O Si Si O Si Si O O O Hf O Hf O Hf Hf Hf Hf Hf O O O O O Hf O O O O O O O Hf O Hf O Hf O Hf O O Hf O Hf O Hf O O O Hf O O O O Hf O O O O O Hf O Hf Hf O O O Hf O Hf O O O O Hf O Hf O O O O O O La Rb La La O Rb O La La O La O O O O O", "tags": "011101100111100111110100110110010101000001100110000011000111101100001101111222121222221211121211222122211122121111222122121211211211111122222121111111111111111111", "positions_angstrom": [[8.967, 6.445, 8.058], [9.439, 0.558, 13.264], [0.104, 3.852, 11.139], [4.964, 6.644, 9.714], [9.405, 0.626, 7.944], [8.234, 5.773, 12.366], [9.507, 4.637, 10.177], [9.169, 3.607, 6.189], [5.308, 5.463, 5.23], [2.898, 3.289, 13.309], [8.267, 8.396, 12.507], [7.634, 7.162, 11.764], [6.04, 7.044, 12.046], [7.286, 8.563, 7.822], [1.901, 3.538, 7.471], [2.692, 8.356, 12.876], [8.762, 0.31, 10.574], [2.028, 4.332, 8.894], [9.721, 10.402, 9.372], [2.746, 9.289, 9.395], [4.008, 9.13, 7.311], [3.596, 4.699, 8.937], [6.119, 5.39, 7.663], [0.86, 5.498, 8.732], [3.017, 0.643, 11.039], [7.75, 2.216, 11.997], [3.455, 10.267, 8.306], [8.807, 4.014, 14.305], [1.951, 10.014, 10.651], [6.698, 5.622, 6.111], [3.082, 10.198, 5.149], [0.709, 0.188, 9.876], [2.336, 0.606, 7.482], [9.071, 1.286, 11.891], [7.866, 4.524, 5.764], [10.234, 2.329, 11.437], [9.377, 0.523, 6.317], [7.292, 7.122, 5.756], [1.704, 3.716, 5.868], [3.676, 7.601, 5.015], [1.979, 0.696, 5.888], [1.956, 7.51, 14.047], [4.316, 5.093, 11.919], [3.804, 6.419, 7.195], [4.608, 0.813, 8.829], [4.106, 3.53, 12.262], [5.654, 0.808, 11.357], [8.884, 2.026, 5.865], [8.414, 7.812, 8.732], [9.402, 3.874, 7.774], [4.685, 5.792, 8.386], [0.396, 0.261, 5.74], [1.524, 3.706, 10.292], [4.154, 2.834, 10.767], [2.661, 4.949, 5.306], [9.754, 5.168, 8.679], [0.123, 4.007, 5.507], [0.158, 4.714, 12.507], [6.364, 1.64, 12.598], [3.474, 7.498, 11.733], [7.818, 7.325, 10.136], [7.172, 8.71, 6.188], [9.358, 5.235, 13.424], [5.444, 2.942, 13.002], [8.358, 9.813, 5.819], [4.127, 9.036, 5.694], [3.829, 6.07, 5.612], [2.122, 2.226, 5.312], [4.691, 6.55, 11.345], [4.402, 1.266, 10.472], [5.762, 9.239, 5.522], [9.669, 8.806, 8.958], [9.821, 6.428, 14.427], [9.208, 5.842, 19.782], [0.748, 3.538, 16.312], [3.965, 9.525, 22.45], [0.463, 5.644, 23.93], [2.212, 1.689, 23.553], [2.405, 2.67, 15.195], [7.46, 4.281, 22.46], [5.9, 5.771, 19.864], [2.213, 6.941, 23.558], [9.203, 5.692, 21.978], [7.465, 8.089, 23.985], [9.201, 0.441, 21.967], [0.463, 8.087, 23.98], [3.932, 4.816, 20.144], [0.462, 4.278, 22.455], [7.487, 9.825, 20.305], [3.512, 9.52, 13.578], [7.579, 1.784, 19.817], [5.716, 8.411, 22.169], [5.208, 7.377, 18.906], [2.212, 5.69, 21.974], [0.519, 9.785, 20.316], [7.442, 3.172, 18.362], [7.46, 2.836, 23.982], [7.462, 9.527, 22.45], [9.209, 3.165, 22.166], [9.258, 0.61, 19.732], [9.212, 8.411, 22.166], [0.461, 9.526, 22.451], [7.457, 0.394, 23.924], [9.423, 9.746, 18.298], [3.955, 8.832, 18.394], [9.419, 1.939, 17.974], [9.208, 1.69, 23.552], [5.711, 3.164, 22.168], [2.06, 0.661, 19.831], [5.714, 5.693, 21.976], [0.388, 1.823, 20.013], [9.134, 4.409, 18.304], [2.028, 5.893, 19.905], [5.204, 2.268, 18.902], [3.964, 0.391, 23.923], [2.214, 3.162, 22.163], [0.463, 2.834, 23.975], [0.448, 3.272, 18.446], [5.71, 0.442, 21.964], [3.963, 8.086, 23.98], [9.48, 7.043, 18.118], [2.213, 8.412, 22.166], [7.458, 4.431, 20.328], [5.714, 6.94, 23.563], [2.436, 2.313, 18.654], [3.898, 3.695, 18.205], [5.71, 1.687, 23.553], [7.545, 6.933, 19.958], [3.94, 10.113, 20.23], [0.454, 0.394, 23.923], [5.874, 0.637, 19.882], [7.111, 2.366, 16.594], [0.465, 8.427, 18.561], [2.447, 7.491, 18.784], [1.521, 9.074, 11.87], [0.455, 4.484, 20.27], [7.459, 5.644, 23.94], [9.211, 6.942, 23.562], [3.959, 2.834, 23.982], [3.963, 4.278, 22.457], [2.21, 0.439, 21.97], [4.154, 8.869, 16.48], [3.962, 5.644, 23.932], [0.753, 8.177, 16.525], [6.67, 0.76, 13.871], [7.606, 9.201, 15.881], [5.744, 0.314, 15.851], [6.111, 4.884, 15.087], [1.181, 6.097, 15.799], [2.239, 9.794, 15.513], [5.89, 4.663, 18.148], [1.208, 7.863, 7.284], [3.59, 3.995, 16.276], [7.5, 8.397, 18.083], [9.307, 2.118, 15.406], [3.621, 1.26, 15.755], [9.223, 8.907, 14.379], [0.986, 1.227, 15.062], [0.373, 7.052, 20.171], [1.985, 4.858, 18.215], [2.093, 9.988, 18.213], [5.716, 10.066, 18.233]]}, "structure_after_r2SCAN": {"cell_angstrom": [10.5, 10.5, 29.0], "elements": "O O Si O O O O Si O O O Si O O O Si O Si Si O O O O O O O Si O Si Si O O O Si O O Si O Si O Si O O O O Si O O Si O Si O O O O Si O O Si O O Si Si O O Si Si O Si Si O O O Hf O Hf O Hf Hf Hf Hf Hf O O O O O Hf O O O O O O O Hf O Hf O Hf O Hf O O Hf O Hf O Hf O O O Hf O O O O Hf O O O O O Hf O Hf Hf O O O Hf O Hf O O O O Hf O Hf O O O O O O La Rb La La O Rb O La La O La O O O O O", "tags": "011101100111100111110100110110010101000001100110000011000111101100001101111222121222221211121211222122211122121111222122121211211211111122222121111111111111111111", "positions_angstrom": [[8.967, 6.445, 8.058], [9.657, 0.768, 13.217], [0.151, 4.004, 11.131], [4.989, 6.698, 9.662], [9.405, 0.626, 7.944], [8.207, 5.904, 12.432], [9.487, 4.684, 10.173], [9.169, 3.607, 6.189], [5.308, 5.463, 5.23], [3.086, 3.639, 13.201], [8.399, 8.538, 12.403], [7.667, 7.305, 11.768], [6.048, 7.324, 11.98], [7.286, 8.563, 7.822], [1.901, 3.538, 7.471], [2.657, 8.168, 12.716], [8.844, 0.392, 10.584], [2.042, 4.348, 8.888], [9.748, 10.419, 9.372], [2.779, 9.28, 9.396], [4.008, 9.13, 7.311], [3.614, 4.695, 8.929], [6.119, 5.39, 7.663], [0.86, 5.498, 8.732], [3.001, 0.679, 11.022], [7.736, 2.217, 11.949], [3.455, 10.267, 8.306], [9.14, 4.046, 14.175], [1.971, 10.013, 10.632], [6.698, 5.622, 6.111], [3.082, 10.198, 5.149], [0.753, 0.2, 9.827], [2.336, 0.606, 7.482], [9.135, 1.422, 11.861], [7.866, 4.524, 5.764], [10.255, 2.499, 11.432], [9.377, 0.523, 6.317], [7.292, 7.122, 5.756], [1.704, 3.716, 5.868], [3.676, 7.601, 5.015], [1.979, 0.696, 5.888], [1.898, 7.533, 13.976], [4.932, 5.03, 11.819], [3.804, 6.419, 7.195], [4.608, 0.813, 8.829], [4.344, 3.57, 12.197], [5.685, 0.723, 11.237], [8.884, 2.026, 5.865], [8.414, 7.812, 8.732], [9.402, 3.874, 7.774], [4.685, 5.792, 8.386], [0.396, 0.261, 5.74], [1.562, 3.758, 10.296], [4.238, 2.837, 10.73], [2.661, 4.949, 5.306], [9.754, 5.168, 8.679], [0.123, 4.007, 5.507], [0.253, 5.031, 12.372], [6.41, 1.464, 12.51], [3.358, 7.106, 11.685], [7.835, 7.318, 10.129], [7.172, 8.71, 6.188], [9.464, 5.4, 13.378], [5.479, 2.722, 13.018], [8.358, 9.813, 5.819], [4.127, 9.036, 5.694], [3.829, 6.07, 5.612], [2.122, 2.226, 5.312], [4.814, 6.56, 11.304], [4.41, 1.26, 10.45], [5.762, 9.239, 5.522], [9.658, 8.824, 8.962], [9.785, 6.598, 14.432], [9.865, 6.304, 19.617], [1.3, 3.818, 16.22], [4.618, 10.033, 22.297], [1.117, 6.152, 23.777], [2.866, 2.197, 23.4], [2.882, 2.954, 15.104], [8.114, 4.789, 22.307], [6.54, 6.254, 19.699], [2.867, 7.449, 23.405], [9.857, 6.199, 21.825], [8.119, 8.597, 23.831], [9.854, 0.949, 21.814], [1.116, 8.595, 23.827], [4.57, 5.312, 19.999], [1.116, 4.786, 22.302], [8.13, 10.305, 20.157], [3.652, 9.316, 13.156], [8.193, 2.267, 19.694], [6.369, 8.919, 22.016], [5.859, 7.842, 18.743], [2.865, 6.198, 21.821], [1.187, 10.262, 20.181], [8.093, 3.655, 18.247], [8.114, 3.344, 23.829], [8.116, 10.035, 22.297], [9.863, 3.673, 22.013], [9.884, 1.078, 19.626], [9.866, 8.919, 22.013], [1.115, 10.034, 22.298], [8.111, 0.902, 23.771], [10.073, 10.192, 18.221], [4.596, 9.292, 18.228], [10.022, 2.381, 17.913], [9.862, 2.198, 23.399], [6.365, 3.672, 22.015], [2.717, 1.105, 19.693], [6.368, 6.201, 21.823], [1.038, 2.278, 19.909], [9.806, 4.872, 18.117], [2.668, 6.359, 19.742], [5.799, 2.695, 18.746], [4.618, 0.899, 23.77], [2.868, 3.67, 22.01], [1.117, 3.342, 23.822], [1.096, 3.68, 18.376], [6.364, 0.95, 21.811], [4.617, 8.594, 23.827], [10.202, 7.43, 17.877], [2.867, 8.919, 22.013], [8.116, 4.914, 20.16], [6.368, 7.448, 23.41], [3.064, 2.767, 18.54], [4.527, 4.136, 18.074], [6.364, 2.195, 23.4], [8.216, 7.398, 19.756], [4.587, 10.568, 20.089], [1.108, 0.902, 23.77], [6.509, 1.106, 19.745], [7.716, 2.799, 16.509], [1.145, 8.93, 18.412], [3.108, 7.95, 18.648], [1.499, 8.953, 11.735], [1.093, 4.955, 20.13], [8.113, 6.152, 23.787], [9.865, 7.45, 23.409], [4.613, 3.342, 23.829], [4.616, 4.786, 22.304], [2.863, 0.947, 21.817], [4.823, 9.338, 16.325], [4.616, 6.152, 23.779], [1.324, 8.69, 16.392], [6.747, 0.474, 13.674], [8.39, 9.939, 15.844], [6.321, 0.887, 15.844], [6.49, 5.036, 14.789], [1.073, 6.419, 15.958], [2.883, 10.014, 15.207], [6.514, 5.11, 18.006], [1.238, 7.874, 7.385], [4.241, 4.148, 16.16], [8.149, 8.897, 17.942], [9.894, 2.261, 15.429], [4.125, 1.51, 15.468], [9.617, 9.128, 14.146], [1.516, 1.466, 14.906], [1.006, 7.528, 19.995], [2.573, 5.303, 18.049], [2.748, 10.441, 18.068], [6.358, 10.509, 18.11]]}, "run_times": ["melt and quench of 2 cells with the learned potential PET-MAD, 64 runs (162 atoms): 1,971 to 5,144 s each on 4 vCPUs (AMD EPYC, Intel Xeon).", "r²SCAN relaxation, 126 runs (162 atoms): 99 to 1,410 s each on 16 vCPUs (AMD EPYC, Intel Xeon).", "HSE06 single point, 4 runs (162 atoms): 381 to 1,614 s each on 16 vCPUs (AMD EPYC, Intel Xeon)."]}